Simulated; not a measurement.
{"title": "Dissociative adsorption, on bare Pt(111): CoCp(CO)₂ dissociates at its bond to CO", "sort": "dissociative adsorption", "process": "Steps of this sort occur in chemical vapour and atomic layer deposition. These molecules and this surface are one of many combinations that were calculated for comparison, and need not be a working process.", "equation": "CoCp(CO)₂ → Co(C₅H₅)(CO)* + CO*", "notation": "A star marks what is bound to the surface. Cp is cyclopentadienyl and CO is carbonyl.", "surface": "bare Pt(111)", "molecules": ["CoCp(CO)₂, dicarbonyl(cyclopentadienyl)cobalt"], "series": [{"series": "on several surfaces: CoCp(CO)₂ dissociates at its bond to CO", "what_changes": "the surface", "here": "bare Pt(111)"}, {"series": "on bare Pt(111): CoCp(CO)₂ loses one CO after another, the first as it arrives from the gas", "what_changes": "the number of ligands already lost", "here": 0}], "method": {"slab": "The slab was cut from the bulk crystal, with 4 atomic layers. The lowest 2 are held at the bulk's places. The cell has r²SCAN+rVV10's own lattice constants. For this record DFT relaxed all but the 32 held atoms of the slab's 64 (Pt₆₄), in a periodic cell of 11.10 by 11.10 Å at 120° (1.07 nm²) that is 25 Å high.", "dft": "Plane-wave PAW DFT in our DFT code, with a cutoff of 570 eV (around which the plane waves fade out), a 3×3 mesh of k-points centred on Γ, Gaussian smearing of 0.2 eV and a dipole correction. Each gas is one molecule in a box, at the same cutoff. Structures were converged on r²SCAN+rVV10's own forces, to 0.03 eV/Å unless a doubt says otherwise, by our optimiser, in which a learned potential only chooses the next point. Each energy is then a single point with a search for lower electronic states, magnetic ones included. The values in rev-vdW-DF2 and RPBE are such single points on r²SCAN+rVV10's structures, and not those methods' own minima or saddles. RPBE has no dispersion term, so can put a state that dispersion binds, as it does a large adsorbed molecule, far too high.", "search": "Paths were searched with the potential PET-MAD (PET-MAD-S 1.6, learned from r²SCAN without spin), with D3(BJ) added. From 4 choices of reacting atoms it relaxed 224 poses with the bonds half made, tried to climb from 32 of them to saddles, and drove the bonds from 20 other starts, and found 52 paths, repeats included. The choices were of these sorts: over one Pt atom; with the molecule's Co brought to a Pt atom bonded to nine Pt, and its C to a Pt atom bonded to nine Pt. A second learned potential made 150 further searches for saddles and relaxed 200 poses of the adsorbed gas. 5 of the lowest paths were then tried in DFT. The record gives one that runs downhill from the gas if there is one, and otherwise the lowest, preferring those without side reactions. Each saddle has a negative curvature in DFT, and was followed down on both sides. A lower path, or another reaction altogether, may exist. Any barrier between the gas and the path's start wasn't searched for in DFT.", "zero_point_terms": "They are harmonic, from the vibrations of 17 atoms at and around the reacting bonds, with all the others held. Each is for r²SCAN+rVV10's own states, and needn't suit a method whose value is between others.", "warnings": "The optimiser's points go through the program's interface for dynamics, which can warn of a trajectory's energy whenever the search jumps to an unrelated structure. A real change of electronic state at a given structure shows against its single point, and is then listed as a doubt."}, "known_errors": ["This sort of step missed our check against measurements. Against 10 barriers from the gas to the dissociation of H₂, CH₄ and NH₃ on elemental metals, derived from experiments, r²SCAN+rVV10 was off by 0.34 eV on average (55% of their mean size), and too low in 9. Of 24 differences over 0.3 eV between those cases, r²SCAN+rVV10 had the right sign in 24, and was off by 0.26 eV (35%) on average. Most of the references are for a rigid face, where ours relaxes. That of H₂ on Ru is on the way in from the gas, where ours is a later saddle. No precursor was checked.", "In 97 random steps of this kind, searched with one potential, a second search with twice the tries found a path more than 0.1 eV lower, or one with no barrier, in 16, where barriers averaged 0.9 eV. Three slower ones hadn't ended, and neither search can find a mechanism that wasn't among its routes.", "On our structures, mostly of non-metals, VASP's single points repeated 133 of r²SCAN+rVV10's barriers to 0.008 eV on average (1% of their mean size), and 159 reaction energies to 0.012 eV (1%). A finer k-mesh moved such values by under 0.01 eV on average (under 1%), and by 0.17 eV at most.", "Energies are electronic ones, extrapolated to no smearing, with no zero-point, thermal or entropy terms and no spin–orbit coupling. They hold for this slab and coverage, and the slab's size wasn't varied for this case."], "doubts": ["Some of these results are doubtful; see the notes after them."], "reacting_bonds": {"site_and_mechanism": "with the molecule's Co brought to a Pt atom bonded to nine Pt, and its C to a Pt atom bonded to nine Pt", "bonds_to_break": ["Co65–C76"], "pairs_that_the_search_drew_together": ["Co65–Pt60", "C76–Pt57"]}, "outcome": "One saddle was found on the path.", "values": [{"quantity": "barrier", "definition": "The energy of the saddle less that of the path's start.", "eV": {"r²SCAN+rVV10": 0.27, "rev-vdW-DF2": 0.36, "RPBE": 0.36}, "agreement": "The slab's 2 methods with dispersion span 0.09 eV, or 33% of r²SCAN+rVV10's value.", "zero_point_term_to_add_eV": {"r²SCAN+rVV10": -0.02}}, {"quantity": "saddle's energy from the gas", "definition": "The energy of the saddle less that of the reactants apart. It's negative where the saddle lies below the gas's level.", "eV": {"r²SCAN+rVV10": -2.89, "rev-vdW-DF2": -2.29, "RPBE": -0.51}, "agreement": "The slab's 2 methods with dispersion agree on the sign, and span 0.60 eV, or 21% of r²SCAN+rVV10's value. RPBE, without dispersion, has the same sign as r²SCAN+rVV10.", "zero_point_term_to_add_eV": {"r²SCAN+rVV10": -0.02}}, {"quantity": "reverse barrier", "definition": "The energy of the saddle less that of the path's end.", "eV": {"r²SCAN+rVV10": 0.55, "rev-vdW-DF2": 0.58, "RPBE": 0.58}, "agreement": "The slab's 2 methods with dispersion span 0.03 eV, or 5% of r²SCAN+rVV10's value.", "zero_point_term_to_add_eV": {"r²SCAN+rVV10": -0.01}}, {"quantity": "adsorption energy", "definition": "The energy of the path's start less that of the reactants apart. It's negative where the gas binds, before it reacts. Only places near the reacting sites were searched.", "eV": {"r²SCAN+rVV10": -3.16, "rev-vdW-DF2": -2.65, "RPBE": -0.86}, "agreement": "The slab's 2 methods with dispersion agree on the sign, and span 0.51 eV, or 16% of r²SCAN+rVV10's value. RPBE, without dispersion, has the same sign as r²SCAN+rVV10.", "zero_point_term_to_add_eV": {"r²SCAN+rVV10": 0.0}}, {"quantity": "reaction energy", "definition": "The energy of the path's end less that of the reactants apart. It's negative where the step releases energy. The product is the minimum in which this path ends, and may not be the lowest.", "eV": {"r²SCAN+rVV10": -3.44, "rev-vdW-DF2": -2.86, "RPBE": -1.09}, "agreement": "The slab's 2 methods with dispersion agree on the sign, and span 0.58 eV, or 17% of r²SCAN+rVV10's value. RPBE, without dispersion, has the same sign as r²SCAN+rVV10.", "zero_point_term_to_add_eV": {"r²SCAN+rVV10": -0.01}}], "rate_constants": {"about": "log₁₀ of rates in s⁻¹ over one saddle at one site, by harmonic transition-state theory. Each takes its method's energies, and r²SCAN+rVV10's quantum vibrations of the atoms that the zero-point terms cover, with those under 50 cm⁻¹ raised to that. The spread is that of the methods with dispersion. It isn't the whole error, since tunnelling, other paths, anharmonic motion and the other atoms' entropy are left out. None is given where a barrier is too low for the theory, or from a molecule that the method binds by under 3kT. They haven't been checked against measurements, and aren't rates of growth or etching.", "tables": [{"of": "From the path's start over the saddle. The molecule can desorb instead, so this doesn't rank gases by how readily they react.", "rates": [{"celsius": 100, "log10_per_second": {"r²SCAN+rVV10": 9.4, "rev-vdW-DF2": 8.1, "RPBE": 8.2}, "spread_in_decades": 1.3}, {"celsius": 200, "log10_per_second": {"r²SCAN+rVV10": 10.1, "rev-vdW-DF2": 9.1, "RPBE": 9.2}, "spread_in_decades": 1.0}, {"celsius": 300, "log10_per_second": {"r²SCAN+rVV10": 10.6, "rev-vdW-DF2": 9.8, "RPBE": 9.9}, "spread_in_decades": 0.8}, {"celsius": 400, "log10_per_second": {"r²SCAN+rVV10": 11.0, "rev-vdW-DF2": 10.3, "RPBE": 10.3}, "spread_in_decades": 0.7}]}, {"of": "Backwards from the path's end over the saddle.", "rates": [{"celsius": 100, "log10_per_second": {"r²SCAN+rVV10": 5.5, "rev-vdW-DF2": 5.1, "RPBE": 5.0}, "spread_in_decades": 0.4}, {"celsius": 200, "log10_per_second": {"r²SCAN+rVV10": 7.0, "rev-vdW-DF2": 6.7, "RPBE": 6.7}, "spread_in_decades": 0.3}, {"celsius": 300, "log10_per_second": {"r²SCAN+rVV10": 8.1, "rev-vdW-DF2": 7.8, "RPBE": 7.7}, "spread_in_decades": 0.3}, {"celsius": 400, "log10_per_second": {"r²SCAN+rVV10": 8.8, "rev-vdW-DF2": 8.6, "RPBE": 8.5}, "spread_in_decades": 0.2}]}]}, "notes": ["A separate search over sites and conformers found no product of this equation alone that lies more than 0.05 eV below this path's.", "In rev-vdW-DF2 the atoms' moments differ much from r²SCAN+rVV10's in the saddle and the path's end.", "In RPBE the atoms' moments differ much from r²SCAN+rVV10's in the saddle and the path's end."], "states": {"about": "All of these are r²SCAN+rVV10's, unless a key names another method. An atom's number is its place in the cell, and a bonded neighbour is any atom within about 1.3 times the sum of the covalent radii, which at a saddle can be a mere contact. Energies count from the surface before the step, with any arriving gas far away. An imaginary wavenumber is from DFT's curvature along a direction that the optimiser's model gave, so its size is a lower limit. Atoms' moments are Hirshfeld's. Where a molecule has no bound empty level, its LUMO is a state of its box. A d band's centre is taken from 10 eV below the Fermi level to 5 eV above. The dipole is the whole cell's, and is positive where its positive end is on top.", "in_order": [{"state": "the surface before the step", "is": "a minimum", "bonded_neighbours_Å": {"Pt57": "9 Pt at 2.78 to 2.79", "Pt60": "9 Pt at 2.77 to 2.79"}, "bader_charges_e": {"Pt57": -0.05, "Pt60": -0.05}, "work_function_eV": 5.82, "d_band_centres_from_the_fermi_level_eV": {"Pt57": -2.42, "Pt60": -2.43}, "dipole_e_Å": 0.0}, {"state": "the arriving gas", "is": "a molecule of CoC₇H₅O₂", "lengths_Å": {"Co65–C76": 1.71}, "bonded_neighbours_Å": {"Co65": "C76 1.71, C78 1.72, C67 2.05, C69 2.07, C70 2.08, C68 2.09, C66 2.09", "C76": "O77 1.15, Co65 1.71"}, "bader_charges_e": {"Co65": 0.67, "C76": 0.97}, "homo_lumo_gap_eV": {"r²SCAN+rVV10": 3.02}}, {"state": "the path's start", "is": "a minimum", "energy_eV": -3.16, "lengths_Å": {"Co65–C76": 1.89, "Co65–Pt60": 2.7, "C76–Pt57": 1.97}, "bonded_neighbours_Å": {"Pt57": "C76 1.97, Co65 2.74, 9 Pt at 2.75 to 2.91", "Pt60": "Co65 2.70, 9 Pt at 2.73 to 2.91", "Co65": "C78 1.88, C76 1.89, C66 2.03, C67 2.08, C70 2.09, C68 2.19, C69 2.19, Pt61 2.67, Pt60 2.70, Pt57 2.74", "C76": "O77 1.17, Co65 1.89, Pt57 1.97"}, "bader_charges_e": {"Pt57": 0.03, "Pt60": -0.11, "Co65": 0.72, "C76": 0.92, "sum over the atoms from the gas": 0.23}, "work_function_eV": 4.8, "dipole_e_Å": 0.6, "other_bonds_since_the_reactants": "Pt57–Co65, Pt61–Co65 and Pt61–C78 formed"}, {"state": "the saddle", "is": "a saddle", "energy_eV": -2.89, "lengths_Å": {"Co65–C76": 2.58, "Co65–Pt60": 2.54, "C76–Pt57": 1.84}, "imaginary_wavenumber_per_cm": 130, "bonded_neighbours_Å": {"Pt57": "C76 1.84, Co65 2.76, 9 Pt at 2.80 to 2.93", "Pt60": "Co65 2.54, 9 Pt at 2.71 to 2.95", "Co65": "C78 1.87, C66 2.05, C70 2.05, C67 2.09, C69 2.10, C68 2.14, Pt60 2.54, Pt61 2.61, Pt57 2.76", "C76": "O77 1.15, Pt57 1.84"}, "bader_charges_e": {"Pt57": 0.08, "Pt60": -0.13, "Co65": 0.71, "C76": 1.07, "sum over the atoms from the gas": 0.3}, "moments_muB": {"cell": 1.69, "Pt57": 0.01, "Pt60": 0.07, "Co65": 0.74, "C76": -0.01}, "work_function_eV": 4.8, "dipole_e_Å": 0.59, "other_bonds_since_the_reactants": "Pt61–Co65 and Pt61–C78 formed"}, {"state": "the path's end", "is": "a minimum", "energy_eV": -3.44, "lengths_Å": {"Co65–C76": 3.37, "Co65–Pt60": 2.49, "C76–Pt57": 2.02}, "bonded_neighbours_Å": {"Pt57": "C76 2.02, Co65 2.64, 9 Pt at 2.79 to 2.97", "Pt60": "Co65 2.49, 9 Pt at 2.73 to 2.91", "Co65": "C78 1.87, C66 2.04, C70 2.05, C67 2.07, C69 2.08, C68 2.11, Pt60 2.49, Pt61 2.60, Pt57 2.64", "C76": "O77 1.17, Pt58 1.97, Pt57 2.02"}, "bader_charges_e": {"Pt57": -0.01, "Pt60": -0.14, "Co65": 0.7, "C76": 0.96, "sum over the atoms from the gas": 0.27}, "moments_muB": {"cell": 1.3, "Pt57": -0.02, "Pt60": 0.05, "Co65": 0.51, "C76": 0.0}, "work_function_eV": 4.9, "dipole_e_Å": 0.53, "other_bonds_since_the_reactants": "Pt57–Co65, Pt58–C76, Pt61–Co65 and Pt61–C78 formed"}]}, "structures": {"about": "Positions in Å of the reacting groups and the atoms that hold them, with the vacuum along +z. The slab is periodic in its plane, so two bonded atoms may be printed a cell apart. The minima and saddles are r²SCAN+rVV10's.", "the path's start": "Pt57 5.49 6.45 12.98; Pt58 4.14 8.87 12.78; Pt60 6.93 3.97 12.80; Pt61 8.41 6.47 12.97; Co65 7.02 5.48 15.03; C66 6.85 5.33 17.04; C67 5.89 4.45 16.45; C68 6.60 3.45 15.73; C69 7.99 3.71 15.86; C70 8.15 4.86 16.68; H71 6.63 6.20 17.64; H72 4.82 4.54 16.52; H73 6.15 2.62 15.20; H74 8.79 3.13 15.41; H75 9.08 5.32 16.94; C76 5.59 6.72 14.93; O77 4.98 7.37 15.69; C78 8.26 6.89 14.90; O79 8.77 7.67 15.62", "the saddle": "Pt57 5.53 6.41 13.04; Pt58 4.15 8.88 12.77; Pt60 6.96 3.92 12.79; Pt61 8.44 6.46 12.95; Co65 7.20 5.28 14.92; C66 6.87 5.34 16.94; C67 5.94 4.44 16.35; C68 6.66 3.38 15.73; C69 8.05 3.64 15.91; C70 8.18 4.84 16.66; H71 6.64 6.26 17.46; H72 4.86 4.55 16.34; H73 6.22 2.53 15.23; H74 8.86 3.04 15.52; H75 9.11 5.31 16.94; C76 5.19 6.89 14.79; O77 4.81 7.30 15.79; C78 8.26 6.83 14.88; O79 8.66 7.64 15.63", "the path's end": "Pt57 5.55 6.40 13.07; Pt58 4.16 8.85 12.93; Pt60 6.94 3.96 12.78; Pt61 8.42 6.46 12.95; Co65 7.13 5.30 14.88; C66 6.64 5.61 16.84; C67 5.64 4.80 16.22; C68 6.25 3.60 15.76; C69 7.64 3.67 16.07; C70 7.88 4.90 16.74; H71 6.49 6.59 17.25; H72 4.60 5.08 16.08; H73 5.74 2.78 15.27; H74 8.38 2.94 15.79; H75 8.84 5.26 17.08; C76 4.83 7.73 14.41; O77 4.81 7.80 15.58; C78 8.23 6.81 14.88; O79 8.67 7.60 15.63"}, "notes_on_the_results": {"doubts": ["The program warned of the electronic state or energy of the surface before the step (unconfirmed nonmagnetic state).", "The program warned of the electronic state or energy of the path's start (unconfirmed nonmagnetic state).", "The single point of the saddle has a force of 0.37 eV/Å, where the run that made its structure had 0.02. That run had no spin, and the single point has moments.", "The single point of the path's end has a force of 0.21 eV/Å, where the run that made its structure had 0.03. That run had no spin, and the single point has moments."]}, "run_times": ["search for the step's paths with the learned potential PET-MAD and D3(BJ) (79 atoms): 1,991 s on 16 vCPUs (AMD EPYC).", "first guesses at the step's saddles with the learned potential PET-MAD and D3(BJ) (79 atoms): 339 s on 16 vCPUs (Intel Xeon).", "searches for saddles and their ends with a learned potential, and not DFT, 3 runs (79 atoms): 11 to 97 s each on one shared H100.", "turning groups about their bonds, with no energies: 3 s on 4 vCPUs (AMD EPYC).", "relaxations with a learned potential, and not DFT, 2 runs (79 atoms): 36 to 58 s each on one shared H100.", "checks of the proposed structures with the learned potential PET-MAD and D3(BJ), 2 runs (79 atoms): 20 to 136 s each on 8 vCPUs (AMD EPYC, Intel Xeon).", "r²SCAN+rVV10 relaxation in our DFT code, with the learned potential PET-MAD choosing the steps, 8 runs (64 to 79 atoms): 84 to 846 s each on 16 vCPUs (AMD EPYC, Intel Xeon).", "r²SCAN+rVV10 single point in our DFT code, with a search for lower electronic states, 11 runs (64 to 79 atoms): 1,506 to 6,636 s each on 16 vCPUs (AMD EPYC, Intel Xeon, Intel Xeon 6975P-C).", "r²SCAN+rVV10 relaxation of a molecule in our DFT code, with the learned potential PET-MAD choosing the steps (15 atoms): 84 s on 8 vCPUs (AMD EPYC).", "r²SCAN+rVV10 single point of a molecule in our DFT code, with a search for lower electronic states (15 atoms): 60 s on 8 vCPUs (AMD EPYC).", "r²SCAN+rVV10 search for saddles and their ends in our DFT code, with the learned potential PET-MAD choosing the steps (79 atoms): 4,236 s on 16 vCPUs (Intel Xeon).", "search for the lowest product with the learned potential PET-MAD and D3(BJ) (79 atoms): 264 s on 16 vCPUs (AMD EPYC).", "rev-vdW-DF2 single point of a molecule in our DFT code, with a search for lower electronic states (15 atoms): 50 s on 8 vCPUs (Intel Xeon).", "RPBE single point of a molecule in our DFT code, with a search for lower electronic states (15 atoms): 27 s on 8 vCPUs (Intel Xeon).", "rev-vdW-DF2 single point in our DFT code, with a search for lower electronic states (64 atoms): 333 s on 16 vCPUs (AMD EPYC).", "RPBE single point in our DFT code, with a search for lower electronic states (64 atoms): 292 s on 16 vCPUs (AMD EPYC).", "rev-vdW-DF2 single points on 3 structures in our DFT code, with a search for lower electronic states (79 atoms): 840 s on 32 vCPUs (AMD EPYC).", "RPBE single points on 3 structures in our DFT code, with a search for lower electronic states (79 atoms): 3,408 s on 32 vCPUs (Intel Xeon).", "r²SCAN+rVV10 force constants by finite differences in our DFT code, 4 runs (64 to 79 atoms): 392 to 11,032 s each on 16 vCPUs (AMD EPYC, Intel Xeon).", "r²SCAN+rVV10 force constants by finite differences in our DFT code (15 atoms): 753 s on 8 vCPUs (Intel Xeon)."]}